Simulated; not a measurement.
{"property": "binding energies and charge levels of a defect pair", "host": "monoclinic HfO₂", "formula": "HfO2", "space_group": "P2_1/c", "defect": "Al on a site of Hf next to N on a site of O", "symbol": "Al_Hf–N_O", "method": "The defects' values and the gaps are calculated by DFT, and not measured. The main ones are the hybrid HSE06's, with PBE0's and r²SCAN's beside them where those were obtained. The program is the DFT code, a plane-wave PAW code, at 420 eV, with one mean-value k-point in each supercell. In every functional the cell is held at r²SCAN's lattice, and the host's sites and the distances between them are r²SCAN's. At each charge r²SCAN relaxed many starts in the small cell (sites, bonds made or broken, spins and random moves), and the best of those in the main cell. HSE06 then relaxed the best few at the charges that might be stable, with further starts where a carrier might settle on one atom. PBE0, whose gap is wider, relaxed HSE06's lowest states again. Charged cells have Kumagai and Oba's correction (Phys. Rev. B 89, 195205), by our own code, with the static permittivity. Band edges are the perfect crystal's in the same functional, a hybrid's from a coarse mesh plus r²SCAN's change to a fine one, and they aren't shifted to the measured gap. As a check of the size, r²SCAN's lowest structures were relaxed again in the large cell. There is no spin–orbit coupling, dispersion term or vibrational energy. Each run's spin is collinear and fixed. Open shells with no net spin were tried only on dangling bonds in a covalent crystal, or where some moments had turned over by themselves. Holes on separate anions were mostly tried only with parallel spins, so their net spin is undecided.", "known_error": "Against 60 measured levels of pairs, most of them in Si and none a deep one in an oxide, this method's HSE06 missed by 0.09 eV on average and by at most 0.42, so close levels or spins may be in the wrong order, and 14 of the 60 came out metastable or at or beyond a band's edge. Against 18 measured binding energies HSE06 missed by 0.21 eV on average and by at most 0.74, nearly always binding too strongly. Other functionals' values weren't checked against measurements. Levels in wide-gap oxides and nitrides are probably less sure, since they move with the share of exact exchange. The large cell moved about 95% of r²SCAN's levels and bindings by 0.09 eV or less, though it tends to move a layered host's further. Searching 61 defects again, with three times the random moves, found a lower state in HSE06 for 5 of them, by 0.2 to 0.5 eV, and at 7 of 183 stable charges.", "definitions": "The two parts are nearest neighbours of their kinds of site, except where an atom has left its site and joins them, and an interstitial lies beside its partner or on an atom beside it. A binding energy is the separate parts' energy less the pair's, so it's positive where they attract. At a fixed charge the parts share it in the cheapest way that their counted states allow, which may leave a hole (h⁺) or an electron (e⁻) to the crystal. At a given Fermi level each has its own stable charge, and electrons come and go at that level. A neutral defect is the lowest of its neutral state and its charged ones with their carriers given to the crystal, at the band's edge or self-trapped. Each charge has the lowest sites, shape and spin that were found for it, so a level may join states on unlike sites. Levels are thermodynamic. Stable charges, structures and unlabelled values are HSE06's. A level at or just beyond an edge is of a localised state, and may lie inside the real gap, above all where HSE06's is too narrow. Another functional's values are for the same charges, from its own valence band, and may lie outside its own gap. They're left out where no such state was obtained in it, or its lowest isn't counted. A state isn't counted if a carrier has over 30% of its weight spread on the far half of the atoms, so shallow, hydrogen-like levels are missing, and such a donor or acceptor shows as charged across the gap. Nor is one in which the host breaks down at an extreme charge, by joining its anions with more holes than the parts bring or by further atoms leaving their sites, though most that have a milder charge's shape do count, as do most pairs with v_O at +2. Such states weren't searched in full. A state's energy is its cell's less the perfect cell's, with its electrons exchanged at the valence band's top and no reservoir for its atoms. Its nearest atoms are in Å from its middle. An atom's moment is the spin in its share of the cell, which can be a neighbour's dangling bond's. A small v is a vacancy.", "notes_with_values_in_HSE06_unless_they_name_another_method": ["Some of these results are doubtful; see the notes after them."], "band_gap_eV": {"HSE06": 5.69, "PBE0": 6.45, "r2SCAN": 4.59}, "binding_energies": {"at_fixed_charge": [{"reaction": "Al_Hf(0) + N_O(+4) → Al_Hf–N_O(+4)", "binding_eV": {"HSE06": 3.24, "PBE0": 3.24, "r2SCAN": 3.02, "r2SCAN_in_the_large_cell": 3.01}}, {"reaction": "Al_Hf(-1) + N_O(+4) → Al_Hf–N_O(+3)", "binding_eV": {"HSE06": 3.17, "PBE0": 3.18, "r2SCAN": 3.02, "r2SCAN_in_the_large_cell": 3.0}}, {"reaction": "Al_Hf(-1) + N_O(+3) → Al_Hf–N_O(+2)", "binding_eV": {"HSE06": 2.96, "PBE0": 2.97, "r2SCAN": 2.79, "r2SCAN_in_the_large_cell": 2.77}}, {"reaction": "Al_Hf(-1) + N_O(-1) → Al_Hf–N_O(-2)", "binding_eV": {"HSE06": -0.32, "PBE0": -0.32, "r2SCAN": -0.33, "r2SCAN_in_the_large_cell": -0.32}}], "by_fermi_level_in_HSE06": [{"fermi_level": "the host's own trapped hole's", "reaction": "Al_Hf(+1) + N_O(+6) + 3 e⁻ → Al_Hf–N_O(+4)", "doubt": "Undecided, since in HSE06 it would move by -1.4 eV with the rearranged states that aren't counted.", "binding_eV": {"HSE06": 2.33}}, {"fermi_level": "mid-gap", "reaction": "Al_Hf(-1) + N_O(-1) → Al_Hf–N_O(-2)", "binding_eV": {"HSE06": -0.32}}, {"fermi_level": "the conduction band's bottom", "reaction": "Al_Hf(-1) + N_O(-1) → Al_Hf–N_O(-2)", "binding_eV": {"HSE06": -0.32}}], "between_neutral_defects_in_HSE06": {"binding_eV": {"HSE06": 1.94}, "with_their_carriers_in_the_crystal": []}, "further_apart_in_r2SCAN": {"charge": -2, "about": "Some pairings beyond nearest neighbours, on the nearest pair's kinds of site, each relaxed once at its spin, with no search. A negative energy means that it's bound more strongly.", "pairings": [{"sites_apart_Å": 3.84, "energy_above_the_nearest_pair_eV": {"r2SCAN": -0.21}}, {"sites_apart_Å": 4.02, "energy_above_the_nearest_pair_eV": {"r2SCAN": -0.08}}, {"sites_apart_Å": 4.24, "energy_above_the_nearest_pair_eV": {"r2SCAN": -0.24}}, {"sites_apart_Å": 4.36, "energy_above_the_nearest_pair_eV": {"r2SCAN": -0.22}}, {"sites_apart_Å": 4.45, "energy_above_the_nearest_pair_eV": {"r2SCAN": -0.09}}, {"sites_apart_Å": 4.49, "energy_above_the_nearest_pair_eV": {"r2SCAN": -0.21}}, {"sites_apart_Å": 4.6, "energy_above_the_nearest_pair_eV": {"r2SCAN": -0.23}}, {"sites_apart_Å": 4.92, "energy_above_the_nearest_pair_eV": {"r2SCAN": -0.17}}]}}, "stable_charges_in_HSE06": [4, 3, 2, -2], "charge_transition_levels": [{"transition": "(+4/+3)", "above_valence_band_eV": {"HSE06": 0.91, "PBE0": 1.29, "r2SCAN": 0.19, "r2SCAN_in_the_large_cell": 0.2}, "below_conduction_band_in_HSE06_eV": 4.78}, {"transition": "(+3/+2)", "above_valence_band_eV": {"HSE06": 1.52, "PBE0": 1.9, "r2SCAN": 0.74, "r2SCAN_in_the_large_cell": 0.75}, "below_conduction_band_in_HSE06_eV": 4.17}, {"transition": "(+2/-2)", "above_valence_band_eV": {"HSE06": 2.41, "PBE0": 2.79, "r2SCAN": 1.57, "r2SCAN_in_the_large_cell": 1.56}, "below_conduction_band_in_HSE06_eV": 3.28}], "levels_of_metastable_charges_between": [{"transition": "(+2/+1)", "above_valence_band_eV": {"HSE06": 2.63, "r2SCAN": 1.7}, "below_conduction_band_in_HSE06_eV": 3.06}, {"transition": "(+1/0)", "above_valence_band_eV": {"HSE06": 2.33, "r2SCAN": 1.54}, "below_conduction_band_in_HSE06_eV": 3.36}, {"transition": "(0/-1)", "above_valence_band_eV": {"HSE06": 2.36, "r2SCAN": 1.43}, "below_conduction_band_in_HSE06_eV": 3.32}, {"transition": "(-1/-2)", "above_valence_band_eV": {"HSE06": 2.32, "r2SCAN": 1.6}, "below_conduction_band_in_HSE06_eV": 3.37}], "parts_alone": {"Al_Hf": {"stable_charges_in_HSE06": [1, 0, -1], "charge_transition_levels": [{"transition": "(+1/0)", "above_valence_band_eV": {"HSE06": 0.48, "PBE0": 0.86}, "below_conduction_band_in_HSE06_eV": 5.21}, {"transition": "(0/-1)", "above_valence_band_eV": {"HSE06": 0.84, "PBE0": 1.22, "r2SCAN": 0.19, "r2SCAN_in_the_large_cell": 0.19}, "below_conduction_band_in_HSE06_eV": 4.85}]}, "N_O": {"stable_charges_in_HSE06": [6, 5, 4, 2, -1], "charge_transition_levels": [{"transition": "(+6/+5)", "above_valence_band_eV": {"HSE06": 0.22, "PBE0": 0.6, "r2SCAN": -0.72, "r2SCAN_in_the_large_cell": -0.7}, "below_conduction_band_in_HSE06_eV": 5.47}, {"transition": "(+5/+4)", "above_valence_band_eV": {"HSE06": 0.53, "PBE0": 0.91, "r2SCAN": -0.15, "r2SCAN_in_the_large_cell": -0.15}, "below_conduction_band_in_HSE06_eV": 5.15}, {"transition": "(+4/+2)", "above_valence_band_eV": {"HSE06": 1.26, "PBE0": 1.64, "r2SCAN": 0.43, "r2SCAN_in_the_large_cell": 0.42}, "below_conduction_band_in_HSE06_eV": 4.43}, {"transition": "(+2/-1)", "above_valence_band_eV": {"HSE06": 1.71, "PBE0": 2.1, "r2SCAN": 0.93, "r2SCAN_in_the_large_cell": 0.94}, "below_conduction_band_in_HSE06_eV": 3.97}], "levels_of_metastable_charges_between": [{"transition": "(+4/+3)", "above_valence_band_eV": {"HSE06": 1.31, "PBE0": 1.7, "r2SCAN": 0.51, "r2SCAN_in_the_large_cell": 0.51}, "below_conduction_band_in_HSE06_eV": 4.37}, {"transition": "(+3/+2)", "above_valence_band_eV": {"HSE06": 1.21, "PBE0": 1.58, "r2SCAN": 0.35, "r2SCAN_in_the_large_cell": 0.33}, "below_conduction_band_in_HSE06_eV": 4.48}, {"transition": "(+2/+1)", "above_valence_band_eV": {"HSE06": 1.81, "PBE0": 2.2, "r2SCAN": 1.09, "r2SCAN_in_the_large_cell": 1.09}, "below_conduction_band_in_HSE06_eV": 3.87}, {"transition": "(+1/0)", "above_valence_band_eV": {"HSE06": 1.75, "PBE0": 2.12, "r2SCAN": 0.8, "r2SCAN_in_the_large_cell": 0.82}, "below_conduction_band_in_HSE06_eV": 3.94}, {"transition": "(0/-1)", "above_valence_band_eV": {"HSE06": 1.58, "PBE0": 1.98, "r2SCAN": 0.89, "r2SCAN_in_the_large_cell": 0.9}, "below_conduction_band_in_HSE06_eV": 4.11}]}}, "states": [{"method": "HSE06", "charge": 4, "stable_for_fermi_levels_eV": [0.0, 0.91], "net_spin_μB": 0, "structure": "One Al lies between the sites, with 5 O at 1.83 to 2.04 Å, 1 N at 2.02 Å and 1 Hf at 2.79 Å. One N lies 0.90 Å from a 7-fold site of Hf, with 2 O at 1.22 to 1.25 Å, 1 Al at 2.02 Å and 1 Hf at 2.73 Å. A 3-fold site of O is empty, 2.95 Å from the Al and 2.01 Å from the N. Those two atoms are 2.02 Å apart.", "energy_eV": {"HSE06": 15366.45}, "of_which_Kumagai_Oba_correction_eV": 0.593, "nearest_atoms": ["Al -1.41 -0.63 -0.05", "N 0.47 -0.43 0.66", "O 1.38 -1.19 0.40", "O 0.67 0.25 1.70", "O -1.01 -1.91 -1.29", "O -1.83 0.70 1.14", "O -1.32 0.59 -1.45", "O -1.36 -1.97 1.32", "O -3.33 -1.29 0.18", "Hf 0.11 1.75 -2.61", "Hf 2.88 2.22 -0.31", "O 1.87 2.67 -2.08", "O 1.47 3.48 0.42", "O 1.34 0.21 -3.15", "Hf 2.50 -0.93 2.42", "Hf -2.49 -3.18 -0.38", "Hf -2.91 -0.87 2.37", "O -0.84 3.22 -1.32", "O 3.28 0.66 1.07", "O 3.73 0.61 -1.52", "O 1.08 -2.27 2.92"], "next_state_found": {"method": "HSE06", "higher_by_eV": {"HSE06": 0.06}, "net_spin_μB": 0, "structure": "One Al lies between the sites, with 5 O at 1.82 to 2.05 Å, 1 N at 2.01 Å and 1 Hf at 2.79 Å. One N lies 0.88 Å from a 7-fold site of Hf, with 2 O at 1.22 to 1.23 Å and 1 Al at 2.01 Å. A 3-fold site of O is empty, 2.90 Å from the Al and 2.10 Å from the N. Those two atoms are 2.01 Å apart."}}, {"method": "HSE06", "charge": 3, "stable_for_fermi_levels_eV": [0.91, 1.52], "net_spin_μB": 1, "structure": "One Al lies 0.93 Å from a 7-fold site of Hf, with 4 O at 1.80 to 1.88 Å and 1 N at 1.92 Å. One N lies between the sites, with 2 O at 1.29 to 1.35 Å, 1 Al at 1.92 Å and 1 Hf at 2.84 Å. A 3-fold site of O is empty, 2.80 Å from the Al and 1.82 Å from the N. Those two atoms are 1.92 Å apart. Its largest moments, in μB, are 0.56 on N, 0.24 on O and 0.11 on O.", "energy_eV": {"HSE06": 15367.355}, "of_which_Kumagai_Oba_correction_eV": 0.173, "nearest_atoms": ["Al -1.46 0.07 -0.27", "N 0.29 0.76 0.13", "O 0.75 1.64 -0.70", "O 0.44 1.11 1.42", "O -1.33 -1.22 -1.52", "O -2.15 1.35 0.87", "O -1.65 -1.25 1.04", "O -1.71 1.25 -1.71", "O 3.18 -1.29 0.94", "Hf 2.45 -2.51 -0.68", "Hf 2.04 -0.14 2.17", "O -3.84 -0.74 0.06", "O 1.52 -1.55 -2.28", "O 0.72 -1.57 2.66", "O 0.60 -3.32 -0.77", "Hf -2.84 -2.44 -0.60", "O 3.02 1.38 0.85", "Hf -3.24 -0.19 2.09"], "next_state_found": {"method": "HSE06", "higher_by_eV": {"HSE06": 0.35}, "net_spin_μB": 1, "structure": "One Al lies 0.88 Å from a 7-fold site of Hf, with 4 O at 1.80 to 1.90 Å and 1 N at 1.90 Å. One N lies between the sites, with 2 O at 1.31 to 1.34 Å, 1 Al at 1.90 Å and 1 Hf at 2.68 Å. A 3-fold site of O is empty, 2.68 Å from the Al and 1.70 Å from the N. Those two atoms are 1.90 Å apart. Its largest moments, in μB, are 0.53 on N, 0.21 on O and 0.18 on O."}}, {"method": "HSE06", "charge": 2, "stable_for_fermi_levels_eV": [1.52, 2.41], "net_spin_μB": 0, "structure": "One Al lies 0.73 Å from a 7-fold site of Hf, with 4 O at 1.82 to 1.90 Å and 1 N at 1.89 Å. One N lies between the sites, with 2 O at 1.41 to 1.43 Å, 1 Al at 1.89 Å and 1 Hf at 2.43 Å. A 3-fold site of O is empty, 2.62 Å from the Al and 1.53 Å from the N. Those two atoms are 1.89 Å apart.", "energy_eV": {"HSE06": 15368.877}, "of_which_Kumagai_Oba_correction_eV": -0.08, "nearest_atoms": ["Al -1.40 0.15 -0.28", "N 0.37 0.62 0.19", "O 0.68 1.65 -0.72", "O 0.24 1.19 1.49", "O -1.45 -1.15 -1.56", "O -2.27 1.39 0.80", "O -1.80 -1.20 0.98", "O -1.81 1.31 -1.74", "Hf 1.82 -0.03 2.03", "Hf 2.31 -2.43 -0.71", "O 3.08 -1.23 0.89", "O 1.40 -1.50 -2.34", "O 0.57 -1.53 2.60", "O 0.46 -3.26 -0.80", "O 2.92 1.46 0.81", "O -4.07 -0.76 0.08", "Hf -2.98 -2.34 -0.63"], "next_state_found": {"method": "HSE06", "higher_by_eV": {"HSE06": 0.99}, "net_spin_μB": 0, "structure": "One Al lies 0.59 Å from a 7-fold site of Hf, with 4 O at 1.82 to 1.88 Å and 1 N at 1.91 Å. One N lies between the sites, with 1 O at 1.24 Å, 1 Al at 1.91 Å and 1 Hf at 2.25 Å. A 3-fold site of O is empty, 2.56 Å from the Al and 1.38 Å from the N. Those two atoms are 1.91 Å apart."}}, {"method": "HSE06", "charge": 1, "stable_for_fermi_levels_eV": null, "net_spin_μB": 1, "structure": "One Al lies 0.53 Å from a 7-fold site of Hf, with 4 O at 1.86 to 1.89 Å and 1 N at 1.88 Å. One N lies between the sites, with 1 O at 1.36 Å, 1 Al at 1.88 Å and 1 Hf at 2.15 Å. A 3-fold site of O is empty, 2.48 Å from the Al and 1.27 Å from the N. Those two atoms are 1.88 Å apart. Its largest moments, in μB, are 0.74 on N and 0.17 on O.", "energy_eV": {"HSE06": 15371.504}, "of_which_Kumagai_Oba_correction_eV": -0.131}, {"method": "HSE06", "charge": 0, "stable_for_fermi_levels_eV": null, "net_spin_μB": 0, "structure": "One Al lies 0.41 Å from a 7-fold site of Hf, with 4 O at 1.79 to 2.01 Å and 1 N at 1.91 Å. One N lies between the sites, with 1 O at 1.50 Å, 1 Al at 1.91 Å and 2 Hf at 2.17 to 2.39 Å. A 3-fold site of O is empty, 2.35 Å from the Al and 1.29 Å from the N. Those two atoms are 1.91 Å apart.", "energy_eV": {"HSE06": 15373.832}, "of_which_Kumagai_Oba_correction_eV": 0}, {"method": "HSE06", "charge": -1, "stable_for_fermi_levels_eV": null, "net_spin_μB": 1, "structure": "One Al lies 0.31 Å from a 7-fold site of Hf, with 5 O at 1.85 to 2.11 Å and 1 N at 1.98 Å. One N lies on a 3-fold site of O, with 1 Al at 1.98 Å, 2 Hf at 2.17 to 2.20 Å and 5 O at 2.67 to 2.81 Å. Those two atoms are 1.98 Å apart. Its largest moments, in μB, are 0.87 on N.", "energy_eV": {"HSE06": 15376.195}, "of_which_Kumagai_Oba_correction_eV": 0.303}, {"method": "HSE06", "charge": -2, "stable_for_fermi_levels_eV": [2.41, 5.69], "net_spin_μB": 0, "structure": "One Al lies on a 7-fold site of Hf, with 5 O at 1.84 to 2.24 Å and 1 N at 2.01 Å. One N lies on a 4-fold site of O, with 1 Al at 2.01 Å, 3 Hf at 2.13 to 2.22 Å and 4 O at 2.63 to 2.75 Å. Those two atoms are 2.01 Å apart.", "energy_eV": {"HSE06": 15378.514}, "of_which_Kumagai_Oba_correction_eV": 0.782, "nearest_atoms": ["Al 0.39 0.58 0.72", "N -0.39 -0.58 -0.72", "O 1.94 -0.38 0.95", "O 1.29 2.11 -0.08", "O 0.95 1.33 2.46", "Hf -1.91 -1.76 0.19", "Hf -1.53 0.32 -2.35", "O -0.84 -0.82 1.89", "Hf 0.60 -2.17 -1.90", "O -1.31 1.79 1.55", "O -2.76 -1.18 -1.68", "O -1.10 1.99 -1.20", "O 0.01 -0.82 -3.43", "O -0.92 -3.40 -0.99"], "next_state_found": {"method": "HSE06", "higher_by_eV": {"HSE06": 0.03}, "net_spin_μB": 0, "structure": "One Al lies 0.33 Å from a 7-fold site of Hf, with 5 O at 1.85 to 2.23 Å and 1 N at 2.00 Å. One N lies on a 4-fold site of O, with 1 Al at 2.00 Å, 3 Hf at 2.09 to 2.15 Å and 4 O at 2.62 to 2.69 Å. Those two atoms are 2.00 Å apart."}}], "search": {"charges_tried": [-4, -3, -2, -1, 0, 1, 2, 3, 4, 5, 6, 7, 8], "r2SCAN_relaxations_in_the_small_cell": 825, "r2SCAN_relaxations_in_the_main_cell": 84, "HSE06_relaxations": 38}, "host_crystal": {"lattice": "relaxed in r²SCAN", "primitive_cell_Å": ["5.1140 0.0000 -0.0063", "0.0000 5.1815 0.0000", "-0.8642 0.0000 5.2243"], "atoms_Å": ["Hf 0.8923 0.2168 1.5230", "Hf 3.3574 4.9648 3.6950", "Hf 3.7896 2.8075 1.0828", "Hf 0.4602 2.3740 4.1351", "O -0.1845 3.8465 2.7241", "O 4.4343 1.3350 2.4938", "O 4.0022 1.2557 5.1060", "O 0.2476 3.9258 0.1120", "O 1.6318 0.8613 3.4243", "O 2.6180 4.3202 1.7937", "O 2.1859 3.4521 4.4058", "O 2.0639 1.7294 0.8121"], "static_permittivity_in_r2SCAN_xx_yy_zz": [19.8, 18.3, 15.0], "supercells": {"small": {"atoms": 96, "nearest_image_Å": 10.6}, "main": {"atoms": 144, "nearest_image_Å": 12.4, "matrix": [[-1, 2, -1], [1, 2, 1], [2, -1, -1]], "k_point": [0.23, -0.23, -0.208]}, "large": {"atoms": 288, "nearest_image_Å": 15.9}}}, "notes_on_the_results": {"notes_with_values_in_HSE06_unless_they_name_another_method": ["Al_Hf–N_O(+4) has rearranged so that the N lies 0.90 Å from a site of Hf, so its binding and levels aren't those of a plain pair on nearest sites.", "Al_Hf(+1) has a state in which atoms of the host have joined or left their sites to take the further holes, which isn't counted. It would lie under the less positive charges for a Fermi level below 1.15 eV. The state that is given lies 0.98 eV above it.", "Al_Hf(+2) has a state in which atoms of the host have joined or left their sites to take the further holes, which isn't counted. It would lie under the less positive charges for a Fermi level below 0.94 eV.", "N_O(+6) has more of the host's atoms off their sites than at -1, so its further carriers may be held by the rearranged host as much as by the defect.", "N_O(+6) has a charge correction of 3.3 eV, so its energy is less sure.", "N_O(+6) fits a point charge poorly, so its correction may be off by 0.2 eV, by a rough estimate.", "N_O(+5) fits a point charge poorly, so its correction may be off by 0.2 eV, by a rough estimate.", "N_O(+3) has more of the host's atoms off their sites than at -1, so its further carriers may be held by the rearranged host as much as by the defect.", "In HSE06 the host traps a hole by itself, 0.10 eV from the band's edge, so a further one that a defect holds no more than 0.05 eV deeper isn't counted."]}, "run_times": ["search of many r²SCAN relaxations, four at a time, in the small cell, 15 runs (96 atoms): 1,663 to 5,733 s each on 16 vCPUs (AMD EPYC, Intel Xeon).", "r²SCAN relaxation, in the main cell, 93 runs: 79 to 686 s each on 8 vCPUs (AMD EPYC, Intel Xeon).", "HSE06 band edges, in the primitive cell (12 atoms): 17 s on 32 vCPUs (AMD EPYC).", "r²SCAN band edges, in the primitive cell, 2 runs (12 atoms): 8 to 42 s each on 32 vCPUs (AMD EPYC).", "HSE06 relaxation, in the main cell, 39 runs: 7 to 38 s each on one H100.", "r²SCAN relaxation, in the large cell: 94 s on 32 vCPUs (AMD EPYC).", "r²SCAN relaxation, in the large cell, 5 runs: 7 to 15 s each on one H100.", "PBE0 relaxation, in the main cell, 6 runs: 6 to 10 s each on one H100.", "PBE0 band edges, in the primitive cell (12 atoms): 15 s on 32 vCPUs (AMD EPYC)."]}